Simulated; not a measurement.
{"formula": "Ba5Si4", "space_group": "C2/m", "property": "electric field gradients and quadrupole couplings", "method": {"name": "r²SCAN", "program": "dft", "known_error": "In our tests on 74 crystals, 83 quadrupole couplings of various elements lay typically 10% from the measured ones, and within 25% four times in five, though small ones can be far off."}, "notes": ["The gradients are for atoms at rest. Vzz is the tensor's principal value of largest size. A coupling is the size of eQVzz/h, for the isotope's tabulated quadrupole moment Q (Stone, IAEA, INDC(NDS)-0833, 2021). A site's number counts its element's sites in the structure's order."], "caution": "Some of these results are doubtful; see the notes after them.", "values": {"sites": {"Ba1": {"Vzz_1e21_V_per_m2": 27.0, "asymmetry": 0.33, "Vzz_axis": "at 90° to its shortest bond (to Si)", "isotope": "137Ba", "quadrupole_coupling_size_MHz": 154, "highest_NQR_line_MHz": 78.3}, "Ba2": {"Vzz_1e21_V_per_m2": 6.0, "asymmetry": 0.36, "Vzz_axis": "at 59° to its shortest bond (to Si)", "isotope": "137Ba", "quadrupole_coupling_size_MHz": 34.2, "highest_NQR_line_MHz": 17.5}, "Ba3": {"Vzz_1e21_V_per_m2": -4.92, "asymmetry": 0.01, "Vzz_axis": "at 68° to its shortest bond (to Si)", "isotope": "137Ba", "quadrupole_coupling_size_MHz": 28.1, "highest_NQR_line_MHz": 14.0}, "Si1": {"Vzz_1e21_V_per_m2": -2.64, "asymmetry": 0.96}, "Si2": {"Vzz_1e21_V_per_m2": -2.17, "asymmetry": 0.86}}}, "structure": {"cell": {"a": 11.869, "b": 5.114, "c": 10.928, "beta": 114.25}, "sites": [["Ba", "2a", 0, 0, 0], ["Ba", "4i", 0.107, 0, 0.4049], ["Ba", "4i", 0.2451, 0, 0.8242], ["Si", "4i", 0.4072, 0, 0.3895], ["Si", "4i", 0.4493, 0, 0.1868]], "relaxed_in": "r²SCAN", "starting_structure": "a calculated one from the Alexandria database"}, "ground_state": {"method": "r²SCAN", "program": "dft", "energy_above_hull_meV_per_atom": 32, "magnetic_order": "none"}, "notes_on_the_results": {"notes": ["At Si1 and Si2, a coarser mesh of k-points may change the gradient by up to a quarter, or by 0.04 × 10²¹ V/m² where it is small.", "Where the asymmetry is near 1, Vzz's sign and axis say little."]}, "run_times": {"this_property": ["r²SCAN single point with electric field gradients, 2 runs (9 atoms): 15 s (720 k-points) and 29 s (1,512 k-points) on 16 vCPUs (AMD EPYC)."]}}